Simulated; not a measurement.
{"material": "amorphous Hf₅₅Si₄₅ oxynitride with 8% N", "family": "amorphous high-κ oxides", "design": {"base": "Hf", "second": "Si", "second_percent": 45, "third": null, "third_percent": 0, "fourth": null, "fourth_percent": 0, "nitrogen": 8}, "nominal_atomic_percent": {"Hf": 18.82, "N": 5.26, "O": 60.53, "Si": 15.39}, "method": "One cell of this glass, which learned potentials quenched from the melt and DFT then relaxed. One cell's values scatter about the glass's. Springs kept the hot anions from pairing. So fast a quench leaves more disorder than a real glass has, and the composition may really crystallise or unmix. VASP then calculated the cells in r²SCAN+rVV10 at one k-point, without spin. A cell counts as relaxed if no force is over 0.15 eV/Å. A learned potential proposes how the ions follow a strain or a field, and directions in which it slides are pinned. That can leave one cell's modulus a fifth too high. The moduli are Voigt's averages, an upper bound. Neighbours are counted within 1.32 times the cation's usual distance to its three nearest anions, and their means are over the cations. The mean bond length averages each kind of bond's median. The formation energy is from the elements' crystals and molecules, whose runs had their own cutoff and k-meshes, with no correction. The electrons' responses are plain r²SCAN's. The spectrum is of independent electrons on a finer mesh, with the empty bands raised by HSE06's shift. Tauc's line is fitted where α is 30,000 to 200,000 per cm, and no gap is given where it ends well below the cells' lowest transitions. The index is at 633 nm, from ε∞ in a finite field, with that spectrum's dispersion.", "check_against_measurements": {"summary": "Against measurements on dense films and bulk glasses of oxides and oxynitrides, this method's mean error, and its root-mean-square error in a change, were: density 1% low and 5% (45 cases); Young's modulus 18% low and 21% (29 cases); index 1% high and 3% (34 cases); dielectric constant κ 3% low and 37% (76 cases); Tauc gap 13% low and 23% (31 cases, and 1 with no value). Over amorphous materials of all sorts, they were 1% high and 2% for 50 bond lengths, and 1% high and 13% for 53 coordination numbers. No formation energy or thermal conductivity was compared.", "properties": {"density": {"bar": "met", "least_change_taken_as_resolved": "12%"}, "Young's modulus": {"bar": "missed, with an error in a change of 21% (23% among films), against a bar of 11% and 64% for predicting no change", "least_change_taken_as_resolved": "26%"}, "refractive index": {"bar": "missed, with an error in a change of 4.1% among films, against a bar of 3.5% and 19% for predicting no change", "least_change_taken_as_resolved": "7%"}, "dielectric constant κ": {"bar": "missed, with an error in a change of 37% (45% among films), against a bar of 15% and 90% for predicting no change", "least_change_taken_as_resolved": "57%"}, "Tauc gap": {"bar": "missed, with an error in a change of 23%, against a bar of 9% and 39% for predicting no change", "least_change_taken_as_resolved": "26%"}, "mean bond length": {"bar": "missed, with an error in a change of 2.7% among films, against a bar of 2% and 22% for predicting no change", "least_change_taken_as_resolved": "4%"}, "mean coordination number": {"bar": "missed, with an error in a change of 13% (15% among films), against a bar of 10% and 69% for predicting no change", "least_change_taken_as_resolved": "17%"}}}, "atoms_in_the_cell": {"Hf": 19, "N": 6, "O": 61, "Si": 16}, "density_g_per_cm3": 6.071, "youngs_modulus_gpa": 106.14, "mean_coordination": 5.029, "mean_bond_length_angstrom": 1.918, "formation_energy_ev_per_atom": -3.124, "static_dielectric_constant": 10.32, "refractive_index": 1.855, "tauc_gap_ev": 5.059, "bulk_modulus_gpa": 75.223, "shear_modulus_gpa": 41.958, "electronic_dielectric_constant": 3.355, "hse06_gap_between_levels_at_gamma_ev": 4.826, "failures": [], "structure_from_the_learned_potential": {"cubic_cell_side_angstrom": 11.065, "positions_angstrom": {"Hf": [[4.007, 8.376, 1.74], [8.757, 0.692, 2.844], [0.604, 1.052, 10.24], [6.532, 1.292, 5.083], [7.829, 1.347, 8.27], [6.71, 8.881, 4.374], [9.534, 3.455, 0.924], [4.964, 10.759, 10.257], [7.362, 8.763, 1.309], [10.341, 6.105, 9.08], [6.39, 2.391, 1.301], [1.22, 4.057, 6.204], [0.179, 9.009, 7.872], [1.0, 0.251, 2.924], [8.921, 4.007, 7.2], [3.602, 2.804, 8.902], [1.673, 4.194, 0.115], [4.463, 10.811, 6.916], [2.94, 7.841, 5.402]], "N": [[5.34, 10.621, 4.803], [10.397, 10.664, 6.741], [7.429, 6.791, 4.32], [10.328, 10.74, 3.775], [8.491, 1.455, 0.914], [2.679, 4.571, 2.082]], "O": [[3.565, 7.018, 7.164], [1.417, 2.132, 2.955], [8.67, 9.866, 0.301], [8.437, 9.298, 5.338], [0.915, 8.512, 5.727], [8.677, 7.458, 2.022], [2.23, 2.387, 10.386], [5.294, 3.837, 1.941], [6.928, 1.726, 3.16], [2.21, 8.458, 8.869], [4.265, 7.039, 9.696], [5.214, 7.691, 5.243], [6.309, 5.481, 10.107], [4.558, 6.204, 1.061], [0.622, 10.018, 9.739], [7.522, 3.8, 0.393], [7.183, 2.88, 6.564], [9.54, 2.045, 7.407], [2.481, 3.674, 7.599], [10.162, 6.942, 4.308], [3.153, 9.531, 6.338], [0.605, 0.244, 1.017], [0.339, 4.253, 4.112], [2.632, 3.575, 4.657], [5.889, 8.18, 2.61], [8.345, 5.473, 8.464], [9.51, 0.676, 9.57], [4.696, 9.323, 8.469], [0.954, 1.161, 8.249], [6.533, 0.419, 7.017], [10.792, 4.591, 7.563], [9.121, 5.07, 2.821], [5.151, 3.009, 5.303], [0.464, 2.201, 5.896], [9.574, 2.656, 2.984], [4.138, 1.551, 3.573], [7.553, 10.093, 2.807], [2.543, 10.584, 3.921], [3.761, 4.462, 10.301], [7.812, 3.206, 9.054], [10.817, 2.859, 10.637], [3.144, 7.875, 3.393], [8.46, 0.78, 5.029], [9.236, 5.144, 10.634], [5.185, 3.678, 8.02], [0.921, 5.583, 10.058], [5.172, 1.387, 0.202], [4.393, 0.946, 8.623], [0.344, 4.08, 1.674], [1.399, 6.097, 5.567], [6.073, 5.298, 6.085], [3.451, 1.353, 6.131], [10.247, 8.031, 9.261], [4.318, 10.341, 2.131], [2.996, 10.599, 10.432], [7.098, 0.265, 9.827], [5.673, 9.113, 0.161], [4.83, 5.59, 3.733], [2.321, 8.426, 0.523], [9.115, 4.212, 5.262], [10.483, 7.144, 7.059]], "Si": [[8.497, 0.263, 10.772], [8.806, 6.618, 3.395], [3.769, 7.937, 8.444], [9.52, 10.506, 5.27], [1.488, 3.75, 2.97], [3.656, 2.361, 4.903], [4.286, 5.023, 2.295], [4.763, 5.747, 10.499], [0.095, 7.106, 5.57], [4.09, 10.947, 3.604], [1.997, 9.336, 10.313], [7.742, 4.665, 9.959], [9.805, 4.002, 3.855], [5.81, 3.818, 6.59], [10.968, 1.208, 7.043], [5.911, 6.263, 4.768]]}}, "structure_relaxed_by_dft": {"cubic_cell_side_angstrom": 11.026, "positions_angstrom": {"Hf": [[4.006, 8.338, 1.709], [8.732, 0.654, 2.794], [0.598, 1.066, 10.193], [6.517, 1.299, 5.047], [7.806, 1.333, 8.227], [6.698, 8.849, 4.358], [9.495, 3.457, 0.91], [4.94, 10.729, 10.214], [7.332, 8.709, 1.281], [10.307, 6.098, 9.046], [6.35, 2.395, 1.285], [1.24, 4.051, 6.199], [0.179, 8.992, 7.838], [1.007, 0.231, 2.907], [8.894, 3.996, 7.18], [3.609, 2.771, 8.916], [1.659, 4.187, 0.116], [4.45, 10.763, 6.872], [2.946, 7.798, 5.374]], "N": [[5.33, 10.572, 4.77], [10.352, 10.641, 6.722], [7.402, 6.747, 4.314], [10.304, 10.688, 3.759], [8.438, 1.482, 0.881], [2.65, 4.59, 2.081]], "O": [[3.548, 6.971, 7.147], [1.448, 2.111, 2.978], [8.664, 9.864, 0.361], [8.424, 9.245, 5.325], [0.909, 8.495, 5.709], [8.645, 7.427, 2.021], [2.224, 2.374, 10.377], [5.265, 3.827, 1.967], [6.895, 1.681, 3.118], [2.188, 8.446, 8.832], [4.21, 7.032, 9.697], [5.19, 7.665, 5.236], [6.281, 5.5, 10.06], [4.557, 6.191, 1.077], [0.595, 9.995, 9.704], [7.466, 3.821, 0.4], [7.165, 2.849, 6.556], [9.521, 2.046, 7.385], [2.505, 3.64, 7.586], [10.131, 6.905, 4.292], [3.13, 9.481, 6.325], [0.523, 0.28, 1.017], [0.334, 4.229, 4.114], [2.639, 3.587, 4.639], [5.876, 8.14, 2.593], [8.306, 5.469, 8.431], [9.481, 0.673, 9.521], [4.677, 9.291, 8.447], [0.982, 1.153, 8.211], [6.513, 0.394, 6.971], [10.764, 4.57, 7.538], [9.094, 5.031, 2.798], [5.126, 2.993, 5.314], [0.475, 2.206, 5.867], [9.534, 2.614, 2.969], [4.151, 1.554, 3.546], [7.517, 10.032, 2.802], [2.56, 10.527, 3.887], [3.748, 4.445, 10.292], [7.803, 3.192, 9.036], [10.776, 2.888, 10.561], [3.142, 7.839, 3.359], [8.438, 0.777, 4.987], [9.199, 5.146, 10.603], [5.194, 3.646, 8.043], [0.931, 5.587, 10.016], [5.128, 1.462, 0.118], [4.385, 0.927, 8.577], [0.34, 4.031, 1.675], [1.416, 6.082, 5.538], [6.048, 5.276, 6.1], [3.416, 1.322, 6.086], [10.183, 8.023, 9.225], [4.332, 10.319, 2.078], [2.96, 10.588, 10.402], [7.07, 0.238, 9.782], [5.647, 9.072, 0.143], [4.784, 5.565, 3.764], [2.299, 8.41, 0.533], [9.053, 4.173, 5.238], [10.459, 7.108, 7.041]], "Si": [[8.468, 0.27, 10.726], [8.777, 6.574, 3.384], [3.743, 7.909, 8.417], [9.492, 10.466, 5.248], [1.487, 3.735, 2.975], [3.637, 2.348, 4.877], [4.261, 5.016, 2.312], [4.738, 5.738, 10.476], [0.1, 7.083, 5.547], [4.101, 10.908, 3.561], [1.965, 9.316, 10.283], [7.706, 4.666, 9.924], [9.767, 3.957, 3.842], [5.793, 3.793, 6.6], [10.943, 1.211, 7.013], [5.891, 6.233, 4.776]]}}, "run_times": ["melt and quench on the learned potential PET-MAD-S 1.6 (with VASP's single points, to correct its pressure), 6 runs (97 to 105 atoms): 4,619 to 5,558 s each on 4 vCPUs (AMD EPYC).", "r²SCAN+rVV10 relaxation in VASP, 6 runs (97 to 105 atoms): 255 to 1,857 s each on 16 vCPUs (AMD EPYC, Intel Xeon).", "r²SCAN response to a field in VASP, 4 runs (97 to 105 atoms): 588 to 2,606 s each on 16 vCPUs (AMD EPYC, Intel Xeon).", "r²SCAN response to a field in VASP (again, by damped steps, as the Born charges had missed their sum rule) (102 atoms): 1,831 s on 16 vCPUs (Intel Xeon).", "r²SCAN+rVV10 force constants in VASP, 4 runs (97 to 105 atoms): 350 to 653 s each on 16 vCPUs (AMD EPYC).", "r²SCAN+rVV10 elastic constants in VASP, 6 runs (97 to 105 atoms): 592 to 1,677 s each on 16 vCPUs (AMD EPYC, Intel Xeon).", "HSE06 levels in VASP, 4 runs (97 to 105 atoms): 115 to 307 s each on 16 vCPUs (AMD EPYC, Intel Xeon).", "r²SCAN optical spectrum in VASP, 4 runs (97 to 105 atoms): 279 to 493 s each on 16 vCPUs (AMD EPYC)."]}